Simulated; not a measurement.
{"molecule": "Ni(OAc)", "what": "How (acetato)nickel ionises, takes up an electron and breaks into ions, in the gas", "formula": "C2H3NiO2", "ligands": {"OAc": "acetato"}, "about": "Each species is calculated as one molecule in vacuum, in its lowest form found. Molecules are chosen to fill series, and some have never been made.", "series": ["The ions of M(OAc), in the gas", "The ions of NiX, in the gas", "Ions by the loss of OAc from M(OAc), in the gas", "Ions by the loss of X from NiX, in the gas"], "method": {"program": "PySCF 2.15.1, with density fitting. Our own code converges most of its orbitals, by direct minimisation, moves the atoms, and does some of its sums in a faster order.", "structures": "Relaxed in ωB97X-D3(BJ) and def2-TZVP (def2-SVP on C and H past 12 atoms), with core potentials beyond Kr, and with diffuse s and p functions for an anion. Differences of its forces gave the harmonic vibrations. Hirshfeld's charges and spins rest on spherical, spin-restricted Hartree–Fock atoms in their ground configurations, with fractional fillings.", "search": "A neutral's shapes, conformers and spins were searched with the learned potential OrbMol-v2, and then with DFT. Each ion was relaxed in its likely spins, first in def2-SVP, from the neutral's structure, from forms that the potential proposed and, with up to 8 atoms, from stretched and bent ones. It's the lowest form that any start reached, even if its bonds changed. Other isomers weren't searched for, and may lie lower.", "energies": "Differences of single points on those structures, with all electrons and scalar relativity (X2C), in x2c-TZVPPall with diffuse s, p and d functions (on H, x2c-TZVPall with a diffuse s). Each electronic state is the lowest found in ωB97X-D3(BJ), and the other methods start from it. Open shells are unrestricted, and so is a singlet where that was found to lower it. The main method is ωB97M-V, whose VV10 term is added after convergence, and B2GP-PLYP is a double hybrid. Each species has the spin that is lowest in ωB97M-V, unless all three other functionals put another lower. PBE0, and r²SCAN more so, tend to spread a hole or an extra electron too widely, which makes such ions too stable. An anion counts only if it holds its electron, in ωB97M-V and at its own structure, since the energy of one that doesn't depends on the basis.", "CCSD(T)": "On BHandHLYP's determinant of the same state, in x2c-QZVPPall with diffuse s to f functions (on H, x2c-TZVPPall with diffuse s and p). The empty orbitals are cut to the natural ones with fillings over about 10⁻⁴, and MP2 adds the rest. The valence is correlated, with the outer core of groups 1 to 12 and the filled d shell of groups 13 and 14. It isn't extrapolated to a complete basis.", "shared_terms": "Every method's value includes the same spin–orbit shift, from two-component X2C with Boettger's screening, in a split-valence basis, with 30% exact and 70% non-collinear Slater exchange, whose spin part is scaled where a transition metal's spin would otherwise change. In tests that scaling itself lowered a state by up to 0.14 eV (2% of an ionisation energy), and which states had it isn't recorded. The shift can also miss much of a degenerate level's lowering, which matters most in small radicals of heavy metals. Adiabatic values and thresholds are for 0 K, with the same unscaled zero-point energies. Vertical ones have none. An affinity is positive where the anion lies below the neutral.", "neutrals_whose_search_was_refined_in_PBE0-D3(BJ)_in_dft": ["Ni(OAc)", "OAc"]}, "checks_against_measurements": ["On 24 measured vertical ionisation energies of transition metals' compounds (d⁰ and d¹⁰ halides and oxides, metallocenes and two carbonyls), ωB97M-V is off by a mean of 0.22 eV (2.3%), which passes the limit of 5% that was set beforehand, as do its trends. It had no case like this one, so this counts as unchecked.", "On 23 measured adiabatic ionisation energies of transition metals' compounds (small oxides, carbonyls, Cp compounds and three monofluorides), ωB97M-V is off by a mean of 0.22 eV (2.9%), which passes the limit of 5% that was set beforehand, as do its trends. It had no case like this one, so this counts as unchecked.", "On 36 measured adiabatic electron affinities of transition metals' compounds (mostly oxides and carbonyls, with only two halides), ωB97M-V is off by a mean of 0.20 eV (9.8%), which passes the limit of 12% that was set beforehand, as do its trends. It had no case like this one, so this counts as unchecked.", "On 14 measured vertical detachment energies (two thirds of them of metal halides' closed-shell anions), ωB97M-V is off by a mean of 0.13 eV (2.7%), but that is too few to judge. It gave no value for 1 more. Its mean signed error is -2.0%, and its largest is 0.22 eV. Its differences between related molecules are 17% off, and 5 of the 5 that are clearly not zero have the right sign. The other methods' mean errors are PBE0-D3(BJ) 11.1% on 14, r²SCAN-D4 15.0% on 14, B2GP-PLYP-D3(BJ) 5.4% on 14, CCSD(T) 1.2% on 14.", "On 16 measured thresholds of dissociative ionisation (of halomethanes, three hydrides and three carbonyls), ωB97M-V is off by a mean of 0.25 eV (2.1%), which passes the limit of 3% that was set beforehand, as do its trends. It had no case like this one, so this counts as unchecked.", "Vertical affinities and the other thresholds have no check of their own."], "check_of_the_search": "120 of these molecules, of up to 25 atoms, were drawn at random and calculated again from other starts, with twice the search. Of 63 main-group ones, 59 kept their ionisation energies and adiabatic affinity within 0.05 eV (about 0.5% of an ionisation energy), and in 1 a value changed by over 0.2 eV or only one search found the ion. Of 57 with a transition metal, 54 kept their ionisation energies and adiabatic affinity within 0.05 eV (about 0.5% of an ionisation energy), and in none a value changed by over 0.2 eV or only one search found the ion.", "check_in_a_second_code": "Psi4 1.11 repeated ωB97M-V's single points for 56 small molecules drawn at random, from its own first guess and with no search for the electronic state. Of 99 adiabatic ionisation energies and affinities, 88 agree within 0.02 eV (about 0.2% of an ionisation energy, or 1% of an affinity), and 9 differ by over 0.1 eV. In 8 of those Psi4's total energies are the higher, as they would be if it stopped in a higher state. The median difference is 0.3 meV. ", "doubts": ["Some of these results are doubtful; see the notes after them."], "ionisation": {"vertical_ionisation_energy": {"eV": {"ωB97M-V": 8.13, "PBE0-D3(BJ)": 8.0, "r²SCAN-D4": 7.9, "B2GP-PLYP-D3(BJ)": 8.57, "CCSD(T)": 8.29}, "agreement": "They agree on its sign, and span 0.67 eV (8% of ωB97M-V's).", "of_which_eV": {"spin–orbit": -0.01}}, "adiabatic_ionisation_energy": {"eV": {"ωB97M-V": 7.94, "PBE0-D3(BJ)": 7.82, "r²SCAN-D4": 7.73, "B2GP-PLYP-D3(BJ)": 8.39, "CCSD(T)": 8.07}, "agreement": "They agree on its sign, and span 0.66 eV (8% of ωB97M-V's).", "of_which_eV": {"zero-point": 0.01, "spin–orbit": -0.01}}, "the_ion's_relaxation_from_the_neutral's_structure_in_ωB97M-V_eV": -0.19, "the_orbital_that_is_emptied_in_ωB97M-V": {"percent_on": {"Ni 3d": 85, "Ni 4s": 13}, "rms_radius_Å": 0.9, "without_that_electron_it_is_a": "triplet"}}, "attachment": {"vertical_electron_affinity": {"eV": {"ωB97M-V": 0.64, "PBE0-D3(BJ)": 0.8, "r²SCAN-D4": 0.98, "B2GP-PLYP-D3(BJ)": -0.13, "CCSD(T)": 0.64}, "agreement": "They disagree on its sign, and span 1.11 eV (173% of ωB97M-V's).", "of_which_eV": {"spin–orbit": 0.0}}, "adiabatic_electron_affinity": {"eV": {"ωB97M-V": 0.69, "PBE0-D3(BJ)": 0.84, "r²SCAN-D4": 0.93, "B2GP-PLYP-D3(BJ)": 0.78, "CCSD(T)": 0.5}, "agreement": "They agree on its sign, and span 0.43 eV (62% of ωB97M-V's).", "of_which_eV": {"zero-point": 0.01, "spin–orbit": 0.0}}, "anion's_vertical_detachment_energy": {"eV": {"ωB97M-V": 1.19, "PBE0-D3(BJ)": 1.33, "r²SCAN-D4": 1.52, "B2GP-PLYP-D3(BJ)": 1.28, "CCSD(T)": 1.09}, "agreement": "They agree on its sign, and span 0.43 eV (36% of ωB97M-V's).", "of_which_eV": {"spin–orbit": 0.0}}, "the_ion's_relaxation_from_the_neutral's_structure_in_ωB97M-V_eV": -0.04, "the_extra_electron's_orbital_in_the_relaxed_anion_in_ωB97M-V": {"percent_on": {"Ni 4s": 73, "O 2p": 6, "beyond the free atoms' filled and partly filled shells": 18}, "rms_radius_Å": 2.2, "without_that_electron_it_is_a": "doublet"}}, "breaking": {"a_threshold_is": "The least energy that an electron has to bring, for two parts at rest in their lowest forms. An ion can appear later than that, since no barrier or rate of breaking is calculated, and attachment happens only at the molecule's resonances, which aren't calculated either. A negative threshold means that the step gives out energy. To break a bond into neutrals or an ion pair, an electron usually has to excite the molecule first, which can take several eV more than the energy given. Only the breaks that are listed were calculated, and another, such as one within a ligand or the loss of H2 or HX, may need less.", "breaks": [{"parts": [{"species": "Ni", "name": "nickel atom", "spins": {"Ni": "triplet", "Ni⁺": "doublet", "Ni⁻": "doublet"}, "in_ωB97M-V_eV": {"adiabatic ionisation energy": 7.5, "adiabatic electron affinity": 1.06}}, {"species": "OAc", "name": "the neutral radical of the acetato ligand", "spins": {"OAc": "doublet", "OAc⁺": "singlet", "OAc⁻": "singlet"}, "in_ωB97M-V_eV": {"adiabatic ionisation energy, to OAc⁺ (rearranged)": 7.61, "adiabatic electron affinity": 3.23}, "notes": ["OAc⁺ has 1 stretched or broken C–C bond (2.47 Å) and 1 new C–O contact at a bonding distance (1.56 Å).", "In the search's def2-SVP, the lowest form with the neutral's bonds is a triplet 3.3 eV higher, which may not be a minimum."]}], "thresholds": [{"bond dissociation energy at 0 K": "Ni(OAc) → Ni + OAc", "eV": {"ωB97M-V": 4.13, "PBE0-D3(BJ)": 3.73, "r²SCAN-D4": 3.7, "B2GP-PLYP-D3(BJ)": 3.97, "CCSD(T)": 4.28}, "agreement": "They agree on its sign, and span 0.58 eV (14% of ωB97M-V's).", "of_which_eV": {"zero-point": -0.11, "spin–orbit": -0.01}}, {"dissociative ionisation": "e⁻ + Ni(OAc) → Ni⁺ + OAc + 2 e⁻", "eV": {"ωB97M-V": 11.63, "PBE0-D3(BJ)": 11.56, "r²SCAN-D4": 11.98, "B2GP-PLYP-D3(BJ)": 11.62, "CCSD(T)": 11.87}, "agreement": "They agree on its sign, and span 0.42 eV (4% of ωB97M-V's).", "of_which_eV": {"zero-point": -0.11, "spin–orbit": -0.04}, "dissociation_energy_of_Ni(OAc)⁺_into_these_in_ωB97M-V_eV": 3.69}, {"dissociative ionisation": "e⁻ + Ni(OAc) → Ni + OAc⁺ (rearranged) + 2 e⁻", "eV": {"ωB97M-V": 11.73, "PBE0-D3(BJ)": 11.61, "r²SCAN-D4": 11.72, "B2GP-PLYP-D3(BJ)": 11.59, "CCSD(T)": 11.93}, "agreement": "They agree on its sign, and span 0.34 eV (3% of ωB97M-V's).", "of_which_eV": {"zero-point": -0.01, "spin–orbit": -0.01}, "dissociation_energy_of_Ni(OAc)⁺_into_these_in_ωB97M-V_eV": 3.79}, {"dissociative attachment": "e⁻ + Ni(OAc) → Ni⁻ + OAc", "eV": {"ωB97M-V": 3.07, "PBE0-D3(BJ)": 2.73, "r²SCAN-D4": 2.72, "B2GP-PLYP-D3(BJ)": 2.97, "CCSD(T)": 3.1}, "agreement": "They agree on its sign, and span 0.38 eV (12% of ωB97M-V's).", "of_which_eV": {"zero-point": -0.11, "spin–orbit": -0.03}, "dissociation_energy_of_Ni(OAc)⁻_into_these_in_ωB97M-V_eV": 3.76}, {"dissociative attachment": "e⁻ + Ni(OAc) → Ni + OAc⁻", "eV": {"ωB97M-V": 0.9, "PBE0-D3(BJ)": 0.72, "r²SCAN-D4": 0.83, "B2GP-PLYP-D3(BJ)": 0.8, "CCSD(T)": 1.03}, "agreement": "They agree on its sign, and span 0.31 eV (34% of ωB97M-V's).", "of_which_eV": {"zero-point": -0.07, "spin–orbit": -0.01}, "dissociation_energy_of_Ni(OAc)⁻_into_these_in_ωB97M-V_eV": 1.59}, {"ion pair": "e⁻ + Ni(OAc) → Ni⁺ + OAc⁻ + e⁻", "eV": {"ωB97M-V": 8.4, "PBE0-D3(BJ)": 8.54, "r²SCAN-D4": 9.11, "B2GP-PLYP-D3(BJ)": 8.45, "CCSD(T)": 8.62}, "agreement": "They agree on its sign, and span 0.71 eV (8% of ωB97M-V's).", "of_which_eV": {"zero-point": -0.07, "spin–orbit": -0.04}}]}], "notes": ["In ωB97M-V the lowest dissociative ionisation here is e⁻ + Ni(OAc) → Ni⁺ + OAc + 2 e⁻, at 11.63 eV. Another is lower in r²SCAN-D4 and B2GP-PLYP-D3(BJ).", "In ωB97M-V the lowest dissociative attachment here is e⁻ + Ni(OAc) → Ni + OAc⁻, at 0.90 eV. It's the lowest in the other methods too."]}, "structures": [{"species": "Ni(OAc)", "spin": "doublet", "⟨S²⟩_in_ωB97M-V": 0.79, "in_ωB97X-D3(BJ)": {"parts": [{"part": "Ni", "count": 1, "Hirshfeld_charge_e": 0.33, "Hirshfeld_spin": 0.93}, {"part": "OAc", "count": 1, "distances_Å": {"Ni–O": [2.006, 2.006]}, "Hirshfeld_charge_e": -0.33, "Hirshfeld_spin": 0.07}], "angles_degrees": {"O–Ni–O": [66]}, "zero_point_energy_eV": 1.396, "harmonic_wavenumbers_cm⁻¹": "21 137 248 350 471 623 708 968 1033 1078 1388 1466 1481 1524 1586 3085 3160 3191", "atoms_Å": "Ni 0.000 0.000 0.000; O 0.115 0.480 -1.945; C 1.348 0.195 -1.872; C 2.231 0.350 -3.081; O 1.841 -0.199 -0.772; H 3.060 -0.355 -3.036; H 1.651 0.216 -3.993; H 2.641 1.364 -3.077"}}, {"species": "Ni(OAc)⁺", "spin": "triplet", "⟨S²⟩_in_ωB97M-V": 2.0, "spins_relaxed": ["singlet", "triplet"], "electronic_energies_of_other_low_spins_over_this_one_eV": {"singlet": {"ωB97M-V": 0.25, "PBE0-D3(BJ)": 0.26, "r²SCAN-D4": 0.22, "B2GP-PLYP-D3(BJ)": 0.41, "note": "This is a mixture of spins (⟨S²⟩ is 0.68 in ωB97M-V), so the pure singlet's gap may differ much."}}, "starts_relaxed": {"by the learned potential": 32, "by DFT": 6}, "in_ωB97X-D3(BJ)": {"parts": [{"part": "Ni", "count": 1, "Hirshfeld_charge_e": 0.93, "Hirshfeld_spin": 1.67}, {"part": "OAc", "count": 1, "distances_Å": {"Ni–O": [1.907, 1.907]}, "Hirshfeld_charge_e": 0.07, "Hirshfeld_spin": 0.34}], "angles_degrees": {"O–Ni–O": [69]}, "zero_point_energy_eV": 1.405, "harmonic_wavenumbers_cm⁻¹": "65 169 310 417 520 622 753 972 1021 1076 1400 1403 1464 1484 1542 3081 3162 3205", "atoms_Å": "Ni 0.000 0.000 0.000; O 0.072 0.462 -1.849; C 1.325 0.178 -1.841; C 2.191 0.317 -3.031; O 1.760 -0.218 -0.700; H 3.010 -0.399 -2.981; H 1.601 0.197 -3.939; H 2.610 1.328 -3.017"}}, {"species": "Ni(OAc)⁻", "spin": "triplet", "⟨S²⟩_in_ωB97M-V": 2.02, "spins_relaxed": ["singlet", "triplet"], "electronic_energies_of_other_low_spins_over_this_one_eV": {"singlet": {"ωB97M-V": 0.07, "PBE0-D3(BJ)": 0.12, "r²SCAN-D4": 0.23, "B2GP-PLYP-D3(BJ)": 0.14, "note": "This is a mixture of spins (⟨S²⟩ is 0.92 in ωB97M-V), so the pure singlet's gap may differ much. It's probably about twice as large."}}, "starts_relaxed": {"by the learned potential": 28, "by DFT": 7}, "in_ωB97X-D3(BJ)": {"parts": [{"part": "Ni", "count": 1, "Hirshfeld_charge_e": -0.4, "Hirshfeld_spin": 1.91}, {"part": "OAc", "count": 1, "distances_Å": {"Ni–O": [2.267, 2.282]}, "Hirshfeld_charge_e": -0.6, "Hirshfeld_spin": 0.09}], "angles_degrees": {"O–Ni–O": [58]}, "zero_point_energy_eV": 1.385, "harmonic_wavenumbers_cm⁻¹": "17 96 128 443 462 626 737 945 1022 1066 1363 1466 1484 1489 1636 3065 3135 3158", "atoms_Å": "Ni 0.000 0.000 0.000; O -1.594 0.679 1.461; C -1.510 1.843 0.986; C -2.421 2.914 1.578; O -0.728 2.163 0.054; H -2.301 2.936 2.664; H -3.461 2.651 1.367; H -2.198 3.894 1.155"}}], "notes_on_the_results": {"doubts": ["The double hybrid lies 0.77 eV outside the other functionals' range for the vertical electron affinity. Either side may be wrong, as where one determinant describes a species badly.", "The singlet of Ni(OAc)⁻ lies too close to its triplet to be sure of its spin.", "In r²SCAN-D4, Ni slid away from the electronic state that it started in.", "In B2GP-PLYP-D3(BJ), Ni(OAc)⁻ at the neutral's structure slid away from the electronic state that it started in.", "In CCSD(T) the vertical affinity is above the adiabatic one, by up to 0.15 eV in electronic energy, which a method's own lowest structures and states couldn't give. These are single points on ωB97X-D3(BJ)'s, so at least one of the two values is poor there."]}, "run_times": ["ωB97X-D3(BJ) relaxations of a neutral species, with its vibrations, and its single points in four functionals and with spin–orbit coupling, and its ions at that structure, its Hartree–Fock orbitals and its dipole in small fields, in PySCF, 3 runs (1 to 8 atoms): 98 to 1,530 s each on 4 vCPUs (AMD EPYC).", "CCSD(T) in a quadruple-zeta basis, in PySCF, 6 runs (8 atoms): 1,157 to 1,838 s each on 16 vCPUs (AMD EPYC, Intel Xeon).", "search over the ions' shapes, conformers and spins, with the learned potential OrbMol-v2, 2 runs (7 to 8 atoms): 35 to 53 s each on 4 vCPUs (AMD EPYC).", "ωB97X-D3(BJ) relaxations of a cation, with its vibrations, and its single points in four functionals and with spin–orbit coupling, in PySCF, 3 runs (1 to 8 atoms): 45 to 1,198 s each on 4 vCPUs (AMD EPYC).", "ωB97X-D3(BJ) relaxations of an anion, with its vibrations, and its single points in four functionals and with spin–orbit coupling, in PySCF, 3 runs (1 to 8 atoms): 99 to 2,277 s each on 4 vCPUs (AMD EPYC).", "CCSD(T) in a quadruple-zeta basis, in PySCF, 3 runs (1 atoms): 16 to 70 s each on 4 vCPUs (AMD EPYC).", "CCSD(T) in a quadruple-zeta basis, in PySCF, 3 runs (7 atoms): 28 to 250 s each on 8 vCPUs (AMD EPYC)."]}